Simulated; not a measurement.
{"formula": "Sc4SiAsTe2", "space_group": "P2/m", "property": "orbital make-up of the electronic states", "method": {"name": "r²SCAN, with Löwdin's projections of the states", "program": "our DFT code", "known_error": "In our tests on 61 crystals, our DFT code and VASP agreed within 0.05 eV on a centre and 1 point on a share nine times in ten, but another choice of orbitals often changes a share by 10 to 60% of itself, and typically moves a centre by 0.1 eV, or by 0.3 for an early metal's d and 0.7 for a metal's p."}, "notes": ["Our DFT code projects the states on free atoms' orbitals, made orthogonal by Löwdin's method, and our own script averages over energy, so counts and shares are approximate.", "A shell's centre is the mean energy of the middle 80% of its filled states, over all its element's atoms, and its marks are the means around their 10% and 90% points. Its count includes its share of the bonds, so a formally empty shell has one too.", "Energies are from the Fermi level, and states are counted down to −17 eV. A shell may have gaps between its marks, so its centre is a mean and needn't be a level. Weight in a distant band can pull a mark far out, and the centre too.", "Densities of states are of both spins, and are converged to about 5%, except beside narrow peaks and in dips. Those at the Fermi level are averaged over about 0.1 eV, so beside a steep edge they take in its tail.", "The rest of the states lies in shells that aren't named, such as most elements' outer s, or in no orbital, as between the atoms. Most metals' empty p shells aren't projected on, so their neighbours' counts and shares take in part of that weight.", "The d shell of Sc is wide enough to take in part of the neighbours' states, so its weight in the filled states and at the Fermi level can be too high.", "These states are calculated without spin–orbit coupling, which would split Te 5p."], "values": {"filled_shells": {"Sc 3d": {"electrons_per_atom": 1.8, "centre_eV": -2.7, "lower_mark_eV": null, "upper_mark_eV": -0.7}, "Si 3p": {"electrons_per_atom": 3.4, "centre_eV": -2.1, "lower_mark_eV": -4.2, "upper_mark_eV": -1.3}, "As 4s": {"electrons_per_atom": 1.6, "centre_eV": -11.38, "lower_mark_eV": -11.6, "upper_mark_eV": -10.6}, "As 4p": {"electrons_per_atom": 4.1, "centre_eV": -3.26, "lower_mark_eV": -4.8, "upper_mark_eV": -2.1}, "Te 5s": {"electrons_per_atom": 1.7, "centre_eV": -12.24, "lower_mark_eV": -12.8, "upper_mark_eV": -11.1}, "Te 5p": {"electrons_per_atom": 4.7, "centre_eV": -3.85, "lower_mark_eV": -5.3, "upper_mark_eV": -2.3}}, "states_at_the_fermi_level_per_eV_per_atom": 0.33, "mean_states_per_eV_per_atom_in_ranges_from_the_fermi_level": {"−1.5 to 0 eV": 0.22, "−0.3 to 0 eV": 0.25, "0 to 0.3 eV": 0.43, "0 to 1.5 eV": 0.75}, "shares_at_the_fermi_level_percent": {"Sc 3d": 85, "Te 5p": 5, "Si 3p": 3, "As 4p": 2, "the rest": 6}, "states_at_the_fermi_level_per_eV_per_atom_of_its_element": {"Sc 3d": 0.56, "Si 3p": 0.066, "As 4s": 0.002, "As 4p": 0.04, "Te 5s": 0.001, "Te 5p": 0.059}}, "structure": {"cell": {"a": 6.913, "b": 3.988, "c": 7.064, "beta": 108.96}, "sites": [["Sc", "2m", 0.2572, 0, 0.7855], ["Sc", "2n", 0.2347, 0.5, 0.2155], ["Si", "1a", 0, 0, 0], ["As", "1e", 0.5, 0.5, 0], ["Te", "1f", 0, 0.5, 0.5], ["Te", "1g", 0.5, 0, 0.5]], "relaxed_in": "r²SCAN", "starting_structure": "a calculated one from the Alexandria database"}, "ground_state": {"method": "r²SCAN", "program": "our DFT code", "energy_above_hull_meV_per_atom": 21, "magnetic_order": "none"}, "notes_on_the_results": {"notes": ["Part of Sc 3d lies far down, among the s bands, which pull its lower mark down to −6.9 eV, so that isn't given as a value.", "Within 1.5 eV of the Fermi level the density of states, per eV and atom and averaged over about 0.1 eV, is highest (1.57) at the upper end of that range. Within 1.5 eV of the Fermi level it is lowest (0.090) at −0.65 eV."]}, "run_times": {"this_property": ["Our DFT code, r²SCAN single point with density of states (8 atoms, 324 k-points, 1,700-point k-mesh for the density of states): 34 s on 16 vCPUs (AMD EPYC)."]}}